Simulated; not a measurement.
{"formula": "Ag2GeS3", "space_group": "Cmc2_1", "property": "relaxed structure and ground state", "method": {"name": "r²SCAN", "program": "dft", "in_general": "The crystal is relaxed with density functional theory in a plane-wave PAW code, using r²SCAN, a meta-GGA functional, with spin. DFT starts from a learned potential's guess (PET-MAD or PET-OMat) where that lies near the starting structure, and from the starting structure too where the guess goes far. A few collinear magnetic orders are tried wherever a moment survives, and the relaxation keeps the starting symmetry unless such an order lowers it. All this is at 0 K, for perfectly ordered crystals, without zero-point energy, spin–orbit coupling, a Hubbard U or long-range dispersion forces."}, "values": {"volume_Å3_per_atom": 22.36, "density_g_per_cm3": 4.76, "formation_energy_eV_per_atom": -0.296, "cohesive_energy_eV_per_atom": 3.38, "band_gap_eV": 0.94, "least_direct_gap_eV": 1.13, "magnetic_order": "none"}, "structure": {"cell": {"a": 11.814, "b": 7.04, "c": 6.451}, "sites": [["Ag", "8b", 0.1549, 0.1475, 0], ["Ge", "4a", 0, 0.3407, 0.4713], ["S", "4a", 0, 0.3592, 0.8348], ["S", "8b", 0.1565, 0.1956, 0.3889]], "relaxed_in": "r²SCAN", "starting_structure": "a calculated one from the Materials Project", "before_relaxation": {"space_group": "Cmc2_1", "cell": {"a": 11.824, "b": 7.03, "c": 6.446}, "sites": [["Ag", "8b", 0.1554, 0.1498, 0], ["Ge", "4a", 0, 0.3392, 0.4721], ["S", "4a", 0, 0.3598, 0.8358], ["S", "8b", 0.1563, 0.1938, 0.3896]]}}, "notes_on_the_results": {"notes": ["Relaxed Ag₂GeS₃: space group Cmc2_1, 12 atoms in the primitive cell, 22.36 Å³ per atom, 4.76 g/cm³", "Neighbours: Ag has 4 S (1 at 2.52, 1 at 2.53 and 2 at 2.59 Å) [AgS₄ tetrahedron, angles 102 to 116°]. Ge has 4 S (2 at 2.18, 1 at 2.29 and 1 at 2.35 Å) [GeS₄ tetrahedron, angles 106 to 116°]. S1 has 2 Ge at 2.29 and 2.35 Å (116° apart) and 2 Ag at 2.59 Å. S2 has 1 Ge at 2.18 Å and 3 Ag (1 at 2.52, 1 at 2.53 and 1 at 2.59 Å). The shortest Ag–Ag distance is 3.66 Å, Ag–Ge 3.80 Å and Ge–Ge 3.93 Å.", "Formation energy: −0.296 eV per atom, from fcc Ag (space group Fm-3m), Ge (space group Fd-3m) and orthorhombic S₈ (space group Fddd).", "Magnetism: no moments survive from a start with parallel spins.", "Band gap (r²SCAN): 0.94 eV, indirect, from a point near k = (1, 0.22, 0) to Γ. The least direct gap is 1.13 eV, at Γ. Here k is in the reciprocal axes of the conventional cell."]}, "run_times": {"this_calculation": ["r²SCAN single point, 3 runs (12 atoms): from 17 s (160 k-points) to 37 s (36 k-points, spin-polarised) on 4 vCPUs (Intel Xeon), summing to 73 s.", "r²SCAN relaxation (12 atoms, 72 k-points, 6 steps): 10 s on 16 vCPUs (Intel Xeon).", "r²SCAN single point with band energies (12 atoms, 96 k-points, bands at 96 k-points): 14 s on 16 vCPUs (Intel Xeon).", "r²SCAN single point with band energies (12 atoms, 96 k-points, bands at 11 k-points): 37 s on 4 vCPUs (Intel Xeon).", "Together these used 14 vCPU-minutes."]}}